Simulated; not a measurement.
{"formula": "C3H9Cl3GaSb", "space_group": "Pnma", "property": "Mössbauer parameters", "of": {"nucleus": "121Sb"}, "method": {"name": "r²SCAN+rVV10", "program": "dft", "known_error": "In our tests its isomer shifts missed 16 measured ones by 0.5 mm/s on average, and its quadrupole couplings missed 83 measured ones of various elements, three of them Sb's, by 10% in the median."}, "notes": ["The parameters are for atoms at rest. Velocities are for the γ ray of 37.13 keV. The coupling is eQVzz, for the ground level's tabulated quadrupole moment Q of −543 mb (Stone, IAEA, INDC(NDS)-0833, 2021).", "The isomer shift is against InSb, from the density at the nucleus by a straight line that is fitted to the measured shifts of 16 sites. In our tests that line put InSb itself at +0.47 mm/s, and not at zero. How well it ranks similar crystals hasn't been tested.", "Spin–orbit coupling is left out, which can move the gradients at and beside Sb. In our tests it moved some heavy elements' by next to nothing, and Bi's in Bi₂Se₃ by over half.", "The remaining notes are on the crystal's structure and ground state.", "In a crystal of molecules, the gap in r²SCAN+rVV10 was typically 35 to 45% narrower than by G₀W₀ in our tests."], "values": {"sites": {"Sb": {"isomer_shift_mm_per_s": 2.4, "quadrupole_coupling_mm_per_s": 4.21, "Vzz_1e21_V_per_m2": -9.61, "asymmetry": 0.17, "Vzz_axis": "at 63° to its shortest bond (to C)"}}}, "structure": {"cell": {"a": 15.304, "b": 9.827, "c": 6.343}, "sites": [["Ga", "4c", 0.0307, 0.25, 0.0154], ["Sb", "4c", 0.3728, 0.25, 0.3256], ["C", "4c", 0.272, 0.25, 0.5555], ["C", "8d", 0.1535, 0.5825, 0.6256], ["H", "4c", 0.2092, 0.25, 0.4747], ["H", "8d", 0.105, 0.5822, 0.5004], ["H", "8d", 0.149, 0.4887, 0.7155], ["H", "8d", 0.2191, 0.5961, 0.5621], ["H", "8d", 0.2211, 0.6591, 0.152], ["Cl", "4c", 0.0302, 0.25, 0.6715], ["Cl", "8d", 0.1014, 0.071, 0.1342]], "relaxed_in": "r²SCAN+rVV10", "starting_structure": "a measured one from the Crystallography Open Database"}, "ground_state": {"method": "r²SCAN+rVV10", "program": "dft", "energy_above_hull_meV_per_atom": 50, "magnetic_order": "none"}, "notes_on_the_results": {"notes": ["By Löwdin's projections, Sb's valence shell holds 1.29 s and 2.57 p electrons, of which the p orbital along the axis of Vzz holds 1.01 electrons, and the two across it 0.78 each on average. These counts move charge from anions to cations, so they compare only between sites with like neighbours, and to about 0.03 electron. In our tests such counts followed large changes of a gradient, but not always those of about 10%. In a few test crystals an s electron was worth about −19 mm/s of shift, and a p electron +1."]}, "run_times": {"this_property": ["r²SCAN+rVV10 single point with electric field gradients (68 atoms, 40 k-points): 49 s on 16 vCPUs (Intel Xeon).", "r²SCAN+rVV10 single point (68 atoms, 40 k-points): 50 s on 16 vCPUs (Intel Xeon).", "Together these used 26 vCPU-minutes."]}}